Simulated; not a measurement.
{"material": "HfO2 with Ti on 6.25% of the cation sites, as a (111) film at +1% biaxial strain", "series": ["Fluorite oxides with 2 Ti on cation sites, in a cell of 32 formula units, as a (111) film at +1% strain: the host changes", "HfO2 with 2 X on cation sites, in a cell of 32 formula units, as a (111) film at +1% strain: the element X changes", "HfO2 with 2 Ti on cation sites, in a cell of 32 formula units, as a (111) film: the strain changes"], "method": "Plane-wave PAW DFT in our DFT code, with static nuclei, in a neutral periodic cell of 32 formula units, Hf30Ti2O64. Structures were searched with the learned potential PET-MAD, which also proposed the steps, and relaxed on r²SCAN+rVV10's forces at the k-point (¼, ¼, ¼). Values in r²SCAN, PBEsol and LDA are each relaxed again in that functional, on its own lattice, and HSE06's are single points on the r²SCAN+rVV10 structures. Energies, gaps and charges are taken on four k-points that include Γ, after a search for lower electronic states, which also tries spin in the main method, and in the others if the gap is narrow. A gap is between the last filled and the first empty level there, a defect's included. The smooth cutoff is centred at 570 eV, or 510 eV in HSE06. The film is a bulk cell with no surfaces, whose plane is held at this strain from the same composition's stress-free polar phase (positive is tensile). It can stretch and shear out of that plane. The polar phase's long axis is a, its polar and spacer layers alternate along b, and its polar axis is c. Space groups are those of the pure oxides. Each phase was tested for a plateau by relaxing its atoms further, towards 0.001 eV/Å, and then its cell if they moved, and any fall of over 0.5 meV per formula unit was kept. The cations are in one fixed quasi-random arrangement. Coordinations are Hoppe's effective ones, with their weighted bond lengths. The search for the tetragonal phase leans against forms in which Hf and Zr lose their eighth bond, and of two searches for a sevenfold phase, one that keeps it whole is preferred to one that half collapses. Each rival phase is clamped to the same plane, in the lowest of the orientations that fit it best. The polar phase has the film's named orientation, and is listed again in its own lowest one, which is the fair match for its rivals. Lattices are in the first one's axes. The orientations that are tried follow the pure phase's shape and symmetry, so with dopants or vacancies an untried one can lie lower. For the monoclinic phase, a second search over more orientations found a form that is 17.9 meV per formula unit lower in r²SCAN+rVV10. Each other functional tried both forms, and has its lower one, which is the second search's in PBEsol and LDA. For the other phases the other methods keep the main one's orientations, which needn't be their lowest, as the functionals differ in how far they favour a denser one. A phase that wasn't found may last in an orientation that fits less well. Two cells' levels are lined up by the mean electrostatic potential at their O atoms. There is no vibrational, surface or interface energy.", "known_errors": ["The checks against measurements give mean differences, for r²SCAN+rVV10 unless another method is named. Our marks were set beforehand. A value's is in brackets, and changes between compositions or stresses have to be within 50% of their size, with 80% going the right way.", "The polar phase's lattice constants, against measured ones of HfO2 with Ce, Y or Zr and of ZrO2: 0.6% off on 16 values (mark 1%). This met our marks.", "The HSE06 gap, against a film of Hf0.5Zr0.5O2: 6% too high on 1 value (mark 10%). This met our marks.", "The tetragonal phase's energy over the monoclinic's at 0 K, against the heats of that change in hot HfO2 and ZrO2: 28% too high on 2 values (mark 30%); the change is 98% off. This missed our marks.", "Whether the dopants with which one lab found a high remanent polarisation (Y, La, Sr, Ba, Nd, Sm and Er) favour polar over monoclinic HfO2, at 6.25%, more than those with a low one (Al, Ga, In, Mg, Co and Ni): 42 of 42 pairs go the right way. This met our marks. The order within either group wasn't tested.", "Which way HfO2's phases move with more Y, Sr, Ba, Mg or Ce, against experiment: 5 of 6 go the right way. This met our marks. The wrong one is Mg's.", "Other dopants weren't checked, nor the effects of vacancies or strain.", "VASP's r²SCAN+rVV10 differs by 6% on 23 energies (of 36 meV per formula unit on average).", "In undoped crystals, on 33 energies (of 47 meV per formula unit on average), the differences from the RPA are 6% for r²SCAN+rVV10, 33% for r²SCAN, 13% for PBEsol, 35% for LDA and 50% for HSE06.", "A doped cell's stress-free phases are searched twice, the second time harder. So a lower form may remain.", "Another quasi-random arrangement of the dopants changed 84 energies between phases by 24% on average, and 28 meV per formula unit at most."], "doubts": ["Some of these results are doubtful; see the notes after them."], "energy_over_the_polar_phase_meV_per_formula_unit": {"monoclinic (P2₁/c)": {"r²SCAN+rVV10": 21.4, "r²SCAN": 16.2, "PBEsol": 14.3, "LDA": 18.5, "HSE06": 0.6, "methods_agree_on_the_sign": "too close to tell"}, "antipolar orthorhombic (Pbca)": {"r²SCAN+rVV10": -9.2, "PBEsol": -7.1, "LDA": -10.8, "HSE06": -1.5, "methods_agree_on_the_sign": "too close to tell"}, "tetragonal (P4₂/nmc)": {"r²SCAN+rVV10": 55.0, "r²SCAN": 50.8, "PBEsol": 50.2, "LDA": 51.7, "HSE06": 49.7, "methods_agree_on_the_sign": "yes"}, "non-polar orthorhombic (Pbcn)": {"r²SCAN+rVV10": 52.9, "r²SCAN": 22.4, "PBEsol": 49.6, "HSE06": 11.0, "methods_agree_on_the_sign": "yes among these, but there is no value in LDA"}, "best-oriented polar": {"r²SCAN+rVV10": 0.0, "r²SCAN": 0.0, "PBEsol": 0.0, "LDA": 0.0, "HSE06": 0.1, "methods_agree_on_the_sign": "too close to tell"}}, "lowest_of_these": {"r²SCAN+rVV10": "antipolar", "r²SCAN": "antipolar", "PBEsol": "antipolar", "LDA": "antipolar", "HSE06": "antipolar or polar or best-oriented polar (within 2 meV)"}, "changes": {"from": "HfO2 with Ti on 6.25% of the cation sites, as a (111) film at 0% biaxial strain", "the monoclinic (P2₁/c) phase's energy over that of the polar phase in the film's named orientation, in meV per formula unit": {"methods_agree_on_the_sign": "no", "note": "In the other case a cell that this rests on has partly collapsed towards another phase or variant, and a lower cell wasn't counted."}, "the antipolar orthorhombic (Pbca) phase's energy over that of the polar phase in the film's named orientation, in meV per formula unit": {"r²SCAN+rVV10": 7.2, "r²SCAN": 8.8, "PBEsol": 6.6, "LDA": 5.6, "HSE06": 8.9, "methods_agree_on_the_sign": "yes"}, "the tetragonal (P4₂/nmc) phase's energy over that of the polar phase in the film's named orientation, in meV per formula unit": {"LDA": -4.0, "methods_agree_on_the_sign": "no"}, "the best-oriented polar phase's energy over that of the polar phase in the film's named orientation, in meV per formula unit": {"r²SCAN+rVV10": 0.0, "r²SCAN": 0.0, "PBEsol": 0.0, "LDA": 0.0, "HSE06": 0.1, "methods_agree_on_the_sign": "too close to tell"}, "the polar phase's gap, in eV": {"r²SCAN+rVV10": -0.01, "r²SCAN": 0.01, "PBEsol": -0.02, "LDA": -0.03, "HSE06": -0.02, "methods_agree_on_the_sign": "too close to tell"}, "the polar phase's last filled and first empty levels, in eV": {"HSE06": [-0.01, -0.03]}}, "phases": {"polar orthorhombic (Pca2₁)": {"search": "PET-MAD relaxed 17 starts, of which 17 kept this phase, and r²SCAN+rVV10 refined 1.", "r²SCAN+rVV10": {"a_b_c_A": [5.253, 5.016, 5.043], "angles_deg": [90.8, 90.6, 90.6], "volume_per_cation_site_A3": 33.21, "by_element": {"Ti": {"coordination": 5.7, "bond_A": 2.006, "bader_charge_e": 2.36}, "Hf": {"coordination": 6.7, "bond_A": 2.133, "bader_charge_e": 2.73}, "O": {"coordination": 3.4, "bond_A": 2.123, "bader_charge_e": -1.35}}, "mean_anion_shifts_from_fluorite_A": {"tetragonal_along_a": 0.364, "polar_along_c": 0.269, "antipolar_along_c": 0.277}, "rms_shift_from_the_pure_phase_A": 0.06}, "r²SCAN": {"a_b_c_A": [5.277, 5.027, 5.058], "angles_deg": [90.8, 90.6, 90.6]}, "PBEsol": {"a_b_c_A": [5.249, 5.016, 5.04], "angles_deg": [90.8, 90.7, 90.6]}, "LDA": {"a_b_c_A": [5.197, 4.975, 4.995], "angles_deg": [90.8, 90.7, 90.6]}, "gap_eV": {"r²SCAN+rVV10": 3.37, "r²SCAN": 3.39, "PBEsol": 2.99, "LDA": 3.0, "HSE06": 4.66}}, "monoclinic (P2₁/c)": {"search": "PET-MAD relaxed 32 starts, of which 27 kept this phase, and r²SCAN+rVV10 refined 8.", "r²SCAN+rVV10": {"a_b_c_A": [5.056, 5.26, 4.893], "angles_deg": [89.6, 94.8, 90.1], "volume_per_cation_site_A3": 32.42, "by_element": {"Ti": {"coordination": 6.2, "bond_A": 2.02, "bader_charge_e": 2.35}, "Hf": {"coordination": 6.7, "bond_A": 2.117, "bader_charge_e": 2.72}, "O": {"coordination": 3.4, "bond_A": 2.106, "bader_charge_e": -1.35}}, "mean_stress_in_the_plane_GPa": -5.8}, "r²SCAN": {"a_b_c_A": [5.051, 5.169, 5.429], "angles_deg": [85.3, 89.0, 91.6]}, "PBEsol": {"a_b_c_A": [5.054, 5.263, 4.887], "angles_deg": [89.7, 94.8, 90.0]}, "LDA": {"a_b_c_A": [5.002, 5.223, 4.845], "angles_deg": [89.6, 94.8, 90.1]}, "gap_eV": {"r²SCAN+rVV10": 3.64, "r²SCAN": 3.71, "PBEsol": 3.25, "LDA": 3.27, "HSE06": 5.01}, "last_filled_and_first_empty_levels'_shifts_from_the_polar_phase_eV": {"HSE06": [-0.16, 0.19]}}, "antipolar orthorhombic (Pbca)": {"search": "PET-MAD relaxed 20 starts, of which 20 kept this phase, and r²SCAN+rVV10 refined 2.", "r²SCAN+rVV10": {"a_b_c_A": [5.233, 5.002, 5.054], "angles_deg": [90.8, 90.8, 91.0], "volume_per_cation_site_A3": 33.06, "by_element": {"Ti": {"coordination": 6.3, "bond_A": 2.05, "bader_charge_e": 2.36}, "Hf": {"coordination": 6.8, "bond_A": 2.141, "bader_charge_e": 2.73}, "O": {"coordination": 3.4, "bond_A": 2.132, "bader_charge_e": -1.35}}, "mean_stress_in_the_plane_GPa": 5.3}, "r²SCAN": {"a_b_c_A": [5.246, 5.017, 5.069], "angles_deg": [90.8, 90.9, 91.0]}, "PBEsol": {"a_b_c_A": [5.231, 5.002, 5.051], "angles_deg": [90.8, 90.8, 91.0]}, "LDA": {"a_b_c_A": [5.187, 4.96, 5.005], "angles_deg": [90.9, 90.7, 90.9]}, "gap_eV": {"r²SCAN+rVV10": 3.33, "r²SCAN": 3.3, "PBEsol": 2.96, "LDA": 3.0}, "last_filled_and_first_empty_levels'_shifts_from_the_polar_phase_eV": {"HSE06": [-0.08, -0.13]}}, "tetragonal (P4₂/nmc)": {"search": "PET-MAD relaxed 19 starts, of which 19 kept this phase, and r²SCAN+rVV10 refined 4.", "r²SCAN+rVV10": {"a_b_c_A": [5.194, 5.017, 5.066], "angles_deg": [90.5, 91.1, 91.3], "volume_per_cation_site_A3": 32.99, "by_element": {"Ti": {"coordination": 4.9, "bond_A": 1.926, "bader_charge_e": 2.35}, "Hf": {"coordination": 6.4, "bond_A": 2.121, "bader_charge_e": 2.74}, "O": {"bond_A": 2.107, "bader_charge_e": -1.36}}, "mean_stress_in_the_plane_GPa": -1.2, "rms_shift_from_the_pure_phase_A": 0.22, "share_of_Hf_and_Zr_with_eight_bonds_of_those_that_vacancies_allow": 0.67}, "r²SCAN": {"a_b_c_A": [5.218, 5.025, 5.083], "angles_deg": [90.6, 91.0, 91.3]}, "PBEsol": {"a_b_c_A": [5.184, 5.015, 5.068], "angles_deg": [90.5, 91.1, 91.4]}, "LDA": {"a_b_c_A": [5.126, 4.982, 5.018], "angles_deg": [90.5, 91.3, 91.4]}, "gap_eV": {"r²SCAN+rVV10": 3.77, "r²SCAN": 3.77, "PBEsol": 3.33, "LDA": 3.31, "HSE06": 5.1}, "last_filled_and_first_empty_levels'_shifts_from_the_polar_phase_eV": {"HSE06": [-0.14, 0.3]}}, "non-polar orthorhombic (Pbcn)": {"search": "PET-MAD relaxed 19 starts, of which 17 kept this phase, and r²SCAN+rVV10 refined 1.", "r²SCAN+rVV10": {"a_b_c_A": [5.492, 5.135, 4.965], "angles_deg": [90.3, 88.8, 86.7], "volume_per_cation_site_A3": 34.94, "by_element": {"Ti": {"coordination": 5.4, "bond_A": 1.951, "bader_charge_e": 2.37}, "Hf": {"coordination": 5.9, "bond_A": 2.087, "bader_charge_e": 2.74}, "O": {"coordination": 2.9, "bond_A": 2.078, "bader_charge_e": -1.36}}, "mean_stress_in_the_plane_GPa": -0.3}, "r²SCAN": {"a_b_c_A": [5.523, 5.151, 4.973], "angles_deg": [90.4, 88.7, 86.6]}, "PBEsol": {"a_b_c_A": [5.494, 5.134, 4.966], "angles_deg": [90.3, 88.7, 86.7]}, "gap_eV": {"r²SCAN+rVV10": 3.9, "r²SCAN": 3.89, "PBEsol": 3.48, "HSE06": 5.21}, "last_filled_and_first_empty_levels'_shifts_from_the_polar_phase_eV": {"HSE06": [-0.24, 0.31]}}, "best-oriented polar": {"search": "PET-MAD relaxed 22 starts, of which 22 kept this phase, and r²SCAN+rVV10 refined 2.", "r²SCAN+rVV10": {"a_b_c_A": [5.253, 5.016, 5.043], "angles_deg": [90.8, 90.7, 90.6], "volume_per_cation_site_A3": 33.21, "by_element": {"Ti": {"coordination": 5.7, "bond_A": 2.006, "bader_charge_e": 2.36}, "Hf": {"coordination": 6.7, "bond_A": 2.133, "bader_charge_e": 2.73}, "O": {"coordination": 3.4, "bond_A": 2.123, "bader_charge_e": -1.35}}}, "r²SCAN": {"a_b_c_A": [5.277, 5.027, 5.058], "angles_deg": [90.8, 90.6, 90.6]}, "PBEsol": {"a_b_c_A": [5.249, 5.016, 5.04], "angles_deg": [90.8, 90.7, 90.6]}, "LDA": {"a_b_c_A": [5.197, 4.975, 4.995], "angles_deg": [90.8, 90.7, 90.6]}, "gap_eV": {"r²SCAN+rVV10": 3.37, "r²SCAN": 3.38, "PBEsol": 2.99, "LDA": 3.0, "HSE06": 4.66}, "last_filled_and_first_empty_levels'_shifts_from_the_polar_phase_eV": {"HSE06": [0.0, 0.0]}}}, "r²SCAN+rVV10_structure_of_the_polar_phase": {"cell_A": [[10.506, -0.065, -0.075], [-0.042, 10.032, -0.075], [-0.042, -0.065, 10.085]], "fractional_positions": {"Ti": "0.0225 0.0035 0.0021; 0.2268 0.4993 0.2564", "Hf": "0.0167 0.0097 0.4999; 0.9850 0.2380 0.2470; 0.9832 0.2402 0.7527; 0.0197 0.5104 0.0032; 0.0141 0.5086 0.4996; 0.9870 0.7423 0.2523; 0.9847 0.7431 0.7506; 0.2334 0.0092 0.2482; 0.2320 0.0062 0.7529; 0.2634 0.2434 0.0005; 0.2659 0.2408 0.5005; 0.2320 0.5086 0.7482; 0.2682 0.7399 0.0024; 0.2642 0.7386 0.4952; 0.5151 0.0112 0.9998; 0.5154 0.0089 0.4992; 0.4861 0.2449 0.2528; 0.4831 0.2434 0.7505; 0.5174 0.5114 0.9977; 0.5156 0.5095 0.4980; 0.4841 0.7408 0.2491; 0.4821 0.7422 0.7480; 0.7343 0.0077 0.2472; 0.7329 0.0097 0.7491; 0.7675 0.2411 0.9977; 0.7668 0.2418 0.4987; 0.7354 0.5073 0.2488; 0.7341 0.5098 0.7502; 0.7663 0.7458 0.0016; 0.7651 0.7427 0.4997", "O": "0.1360 0.1454 0.1268; 0.1163 0.1444 0.3763; 0.1353 0.1444 0.6284; 0.1096 0.1384 0.8809; 0.0692 0.4100 0.1824; 0.1842 0.4108 0.4248; 0.0661 0.4084 0.6764; 0.1819 0.4085 0.9257; 0.1440 0.6372 0.1321; 0.1137 0.6413 0.3764; 0.1329 0.6456 0.6264; 0.1156 0.6473 0.8787; 0.0658 0.9097 0.1711; 0.1804 0.9071 0.4240; 0.0657 0.9097 0.6777; 0.1811 0.9122 0.9351; 0.3852 0.1139 0.1255; 0.3657 0.1046 0.3751; 0.3836 0.1057 0.6250; 0.3626 0.1087 0.8759; 0.3131 0.3541 0.1853; 0.4336 0.3376 0.4328; 0.3164 0.3417 0.6793; 0.4317 0.3414 0.9314; 0.3925 0.6138 0.1172; 0.3598 0.6005 0.3656; 0.3823 0.6056 0.6193; 0.3659 0.6059 0.8709; 0.3186 0.8445 0.1788; 0.4315 0.8370 0.4301; 0.3142 0.8400 0.6783; 0.4304 0.8436 0.9256; 0.6372 0.1449 0.1246; 0.6158 0.1439 0.3734; 0.6340 0.1456 0.6241; 0.6128 0.1444 0.8743; 0.5665 0.4103 0.1782; 0.6826 0.4091 0.4279; 0.5656 0.4117 0.6793; 0.6849 0.4107 0.9283; 0.6404 0.6437 0.1244; 0.6148 0.6433 0.3737; 0.6340 0.6448 0.6240; 0.6157 0.6471 0.8740; 0.5661 0.9094 0.1768; 0.6826 0.9103 0.4289; 0.5651 0.9099 0.6777; 0.6832 0.9121 0.9305; 0.8904 0.1008 0.1169; 0.8671 0.1050 0.3713; 0.8838 0.1059 0.6219; 0.8620 0.1112 0.8702; 0.8194 0.3388 0.1790; 0.9331 0.3393 0.4277; 0.8170 0.3418 0.6788; 0.9334 0.3443 0.9296; 0.8892 0.6074 0.1257; 0.8650 0.6060 0.3754; 0.8840 0.6066 0.6252; 0.8668 0.6135 0.8765; 0.8173 0.8387 0.1836; 0.9327 0.8402 0.4305; 0.8167 0.8406 0.6821; 0.9365 0.8551 0.9333"}}, "notes_on_the_results": {"doubts": ["The cell that is listed as tetragonal is so only on average. It has distorted with the cell's own period, and only 67% of the Hf and Zr that could have eight bonds keep them. An undistorted tetragonal phase would lie higher.", "In LDA, the Pbcn phase relaxed to a structure nearer to the polar phase. It ended 0.05 Å rms from the pure polar phase, with 0 atoms over 0.7 Å from its sites, and 2% of the way to another variant of it."]}, "run_times": ["one phase's search with PET-MAD, and its r²SCAN+rVV10 relaxations in our DFT code, 5 runs (96 atoms): 180 to 421 s each on 4 vCPUs (AMD EPYC).", "one phase's search with PET-MAD, and its r²SCAN+rVV10 relaxations in our DFT code, 5 runs (96 atoms): 135 to 474 s each on 8 vCPUs (AMD EPYC).", "tighter r²SCAN+rVV10 relaxations of the phases in our DFT code, 8 runs (96 atoms): 59 to 192 s each on 8 vCPUs (Intel Xeon).", "one phase's r²SCAN+rVV10 relaxations in our DFT code as a clamped film, with starts and steps from PET-MAD, 7 runs (96 atoms): 157 to 1,008 s each on 8 vCPUs (AMD EPYC, Intel Xeon).", "r²SCAN+rVV10 single points in our DFT code, with a search for lower electronic states and Bader charges (96 atoms): 2,146 s on 8 vCPUs (Intel Xeon).", "the phases, bands and saddle relaxed again in r²SCAN, in our DFT code, with steps from PET-MAD, 2 runs (96 atoms): 124 to 3,620 s each on 8 vCPUs (AMD EPYC 9755, Intel Xeon).", "tighter r²SCAN relaxations of the phases in our DFT code, 2 runs (96 atoms): 113 to 910 s each on 8 vCPUs (AMD EPYC 9755, Intel Xeon).", "r²SCAN single points in our DFT code, with a search for lower electronic states (96 atoms): 1,875 s on 8 vCPUs (Intel Xeon).", "the phases, bands and saddle relaxed again in PBEsol, in our DFT code, with steps from PET-MAD, 2 runs (96 atoms): 134 to 1,805 s each on 8 vCPUs (AMD EPYC 9755, Intel Xeon).", "tighter PBEsol relaxations of the phases in our DFT code, 2 runs (96 atoms): 57 to 416 s each on 8 vCPUs (AMD EPYC 9755, Intel Xeon).", "PBEsol single points in our DFT code, with a search for lower electronic states (96 atoms): 364 s on 8 vCPUs (AMD EPYC 9755).", "the phases, bands and saddle relaxed again in LDA, in our DFT code, with steps from PET-MAD, 2 runs (96 atoms): 171 to 1,736 s each on 8 vCPUs (AMD EPYC 9755, Intel Xeon).", "tighter LDA relaxations of the phases in our DFT code, 2 runs (96 atoms): 56 to 229 s each on 8 vCPUs (AMD EPYC 9755, Intel Xeon).", "LDA single points in our DFT code, with a search for lower electronic states (96 atoms): 224 s on 8 vCPUs (AMD EPYC 9755).", "HSE06 single points in our DFT code, with a search for lower electronic states (96 atoms): 5,507 s on 16 vCPUs (Intel Xeon).", "HSE06 single points in our DFT code, with a search for lower electronic states, 2 runs (96 atoms): 97 to 109 s each on one H100."]}